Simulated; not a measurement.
{"title": "Ligand exchange on a hydrogen-ended face, on Si(100)-(2×1), with one H on each dimer atom: SiH₃(NsBu₂) binds at Si–H and loses NsBu₂ as HNsBu₂", "sort": "ligand exchange on a hydrogen-ended face", "process": "Steps of this sort occur in a precursor's half-cycle of atomic layer deposition. These molecules and this surface are one of many combinations that were calculated for comparison, and need not be a working process.", "equation": "Si–H* + SiH₃(NsBu₂) → Si–SiH₃* + HNsBu₂", "notation": "A star marks what is bound to the surface. NsBu₂ is di-sec-butylamido.", "surface": "Si(100)-(2×1), with one H on each dimer atom", "molecules": ["SiH₃(NsBu₂), (di-sec-butylamino)silane (DSBAS)", "HNsBu₂, di-sec-butylamine"], "series": [{"series": "on several surfaces: SiH₃(NsBu₂) binds at X–H and loses NsBu₂ as HNsBu₂", "what_changes": "the surface", "here": "Si(100)-(2×1), with one H on each dimer atom"}, {"series": "on Si(100)-(2×1), with one H on each dimer atom: SiH₃L binds at Si–H and loses L as HL", "what_changes": "the ligand L", "here": "NsBu₂"}], "method": {"slab": "The slab was cut from the bulk crystal, with 7 atomic layers and an H-capped back. The lowest 2 layers and their H are held. The cell has r²SCAN+rVV10's own lattice constants. This is the flat monohydride, whereas a wafer that was last cleaned in HF is rougher and richer in H. For this record DFT relaxed all but the 32 held atoms of the slab's 80 (Si₅₆H₂₄), in a periodic cell of 10.87 by 10.87 Å at 90° (1.18 nm²) that is 30 Å high. Any DFT that went into making the slab beforehand, as for its lattice constants, was done in our DFT code, another plane-wave PAW code.", "dft": "Plane-wave PAW DFT in VASP 6.6.1, with a cutoff of 500 eV, a 2×2 mesh of k-points shifted from Γ by 0.5 and 0.5 of a step, Gaussian smearing of 0.01 eV and a dipole correction. Each gas is one molecule in a box, at the same cutoff. The PAW datasets are VASP's C_GW_new, H_GW, N_GW_new and Si, whose projectors are applied in real space on slabs. Structures were converged on r²SCAN+rVV10's own forces, to 0.03 eV/Å unless a doubt says otherwise, by our optimiser, in which a learned potential only chooses the next point. Each energy is then a single point from a fresh start, with its total moment held at a whole number. Where a closed shell on a slab had orbitals that polarise easily, or a narrow gap, a start with opposed moments was tried too, and a triplet if that won, if the gap was narrow or, in r²SCAN+rVV10, if one atom had filled and empty levels close together. A molecule with a small gap was tried at other total moments. Other methods began from r²SCAN+rVV10's moments, and on a slab kept an open shell's total. The lowest state is given, and that search can miss a lower one. The values in HSE06-D3(BJ), rev-vdW-DF2 and RPBE are such single points on r²SCAN+rVV10's structures, and not those methods' own minima or saddles. RPBE has no dispersion term, so can put a state that dispersion binds, as it does a large adsorbed molecule, far too high. Short launches in RPBE start each run, seed its spins, and print the charges of r²SCAN+rVV10's orbitals, which they then hold still. Their energies and forces, of which VASP can warn, aren't used.", "search": "Paths were searched with the potential PET-MAD (PET-MAD-S 1.6, learned from r²SCAN without spin), with D3(BJ) added. From 1 choice of reacting atoms it relaxed 259 poses with the bonds half made, tried to climb from 42 of them to saddles, and drove the bonds from 20 other starts, and found 28 paths, repeats included. A second learned potential made 157 further searches for saddles and relaxed 200 poses of the adsorbed gas. 8 of the lowest paths were then tried in DFT. The record gives one that runs downhill from the gas if there is one, and otherwise the lowest, preferring those without side reactions. Each saddle has a negative curvature in DFT, and was followed down on both sides. A lower path, or another reaction altogether, may exist. Any barrier between the gas and the path's start wasn't searched for in DFT.", "clusters": "A value “on a cluster” is the slab's in HSE06-D3(BJ), plus the named method's less HSE06-D3(BJ)'s on C8H31NSi5, which is cut from each structure around the reacting atoms, with H on its 8 cut bonds. A gas is its own cluster. Those runs are PySCF's, all-electron and scalar-relativistic (X2C), with density fitting and no counterpoise correction. The functionals are in x2c-TZVPPall with added diffuse functions, and the VV10 and rVV10 terms are evaluated on densities that were converged without them. Whatever the cluster leaves out, such as most of a molecule's binding by dispersion, stays the hybrid's. As a test of the cut, the change from r²SCAN+rVV10 to HSE06-D3(BJ) in the barrier differs by 0.03 eV between cluster and slab, or 3% of that value. In six other cases, ωB97M-V's values on a cluster lay a mean 0.07 eV (6%) from its values on the whole slab in our DFT code, mostly binding more, and 0.19 eV (25%) for one adsorption.", "zero_point_terms": "They are harmonic, from the vibrations of 15 atoms at and around the reacting bonds, with all the others held. Each is for r²SCAN+rVV10's own states, and needn't suit a method whose value is between others. None is given for a value whose free molecule isn't wholly among those atoms. DFT's are from central differences of 0.03 Å, which soften the turning of an X–H, so that a free H₂'s or HF's reads up to about 200i cm⁻¹. "}, "known_errors": ["This sort of step hasn't been checked against measurements. Where 17 of our saddles' energies from the gas were set against experiments, mostly for small molecules on silicon and metals, r²SCAN+rVV10 was off by 0.38 eV on average (70% of their mean size), and too low in 16. On the same structures the error was 0.30 eV (55%) in rev-vdW-DF2, 0.28 eV (51%) in RPBE. These checks, and any counts of repeated searches, are from calculations in our DFT code, another code. On our DFT code's structures for 81 cases, VASP's barriers and energies differed from that code's by a mean 0.016 eV in r²SCAN+rVV10 (1.4% of their mean size), by 0.009 eV or less in HSE06-D3(BJ) and RPBE (under 1%), and by 0.031 eV in rev-vdW-DF2 (3%). In the 38 quickest of 64 cases that were repeated whole, r²SCAN+rVV10's values differed by a median 0.013 eV (1%). But three of those searches ended with another path or site, and had values up to fourfold, or 1.5 eV, apart.", "In 97 random steps of this kind, searched with one potential, a second search with twice the tries found a path more than 0.1 eV lower, or one with no barrier, in 16, where barriers averaged 0.9 eV. Three slower ones hadn't ended, and neither search can find a mechanism that wasn't among its routes.", "In our DFT code, a finer k-mesh moved barriers and reaction energies by under 0.01 eV on average (under 1%), and by 0.17 eV at most.", "Energies are electronic ones, extrapolated to no smearing, with no zero-point, thermal or entropy terms and no spin–orbit coupling. They hold for this slab and coverage, and the slab's size wasn't varied for this case."], "reacting_bonds": {"site_and_mechanism": "at a SiH bonded to three Si, with that group's own hydrogen", "bonds_to_form": ["H79–N89", "Si81–Si55"], "bonds_to_break": ["Si55–H79"], "bonds_free_to_break_or_stay": ["Si81–N89"]}, "outcome": "Two saddles were found on the path.", "values": [{"quantity": "barrier", "definition": "The energy of saddle 2 less that of the path's start. It's the path's largest rise from a minimum to a later saddle. In RPBE, another of the path's saddles or minima gives a larger value, which is the one given.", "eV": {"r²SCAN+rVV10": 0.92, "HSE06-D3(BJ)": 0.81, "rev-vdW-DF2": 0.86, "RPBE": 1.14, "ωB97M-V on a cluster": 1.03}, "agreement": "The slab's 3 methods with dispersion span 0.11 eV, or 12% of r²SCAN+rVV10's value.", "zero_point_term_to_add_eV": {"r²SCAN+rVV10": 0.09}}, {"quantity": "saddle's energy from the gas", "definition": "The energy of saddle 2 less that of the reactants apart. It's negative where the saddle lies below the gas's level. In RPBE, another of the path's saddles or minima gives a larger value, which is the one given.", "eV": {"r²SCAN+rVV10": 0.41, "HSE06-D3(BJ)": 0.15, "rev-vdW-DF2": 0.31, "RPBE": 1.45, "ωB97M-V on a cluster": 0.42}, "agreement": "The slab's 3 methods with dispersion agree on the sign, and span 0.26 eV, or 63% of r²SCAN+rVV10's value. RPBE, without dispersion, has the same sign as r²SCAN+rVV10."}, {"quantity": "reverse barrier", "definition": "The energy of saddle 2 less that of the path's end. It's the largest such rise on the way back from the path's end. In RPBE, another of the path's saddles or minima gives a larger value, which is the one given.", "eV": {"r²SCAN+rVV10": 0.7, "HSE06-D3(BJ)": 0.69, "rev-vdW-DF2": 0.66, "RPBE": 0.93, "ωB97M-V on a cluster": 0.75}, "agreement": "The slab's 3 methods with dispersion span 0.04 eV, or 6% of r²SCAN+rVV10's value.", "zero_point_term_to_add_eV": {"r²SCAN+rVV10": 0.0}}, {"quantity": "largest rise", "definition": "Each method's own largest rise from one state to a later one, between the reactants and the products, among the states that it calculated. In r²SCAN+rVV10 it's from the path's start to saddle 2.", "eV": {"r²SCAN+rVV10": 0.92, "HSE06-D3(BJ)": 0.81, "rev-vdW-DF2": 0.86, "RPBE": 1.45, "ωB97M-V on a cluster": 1.03}, "agreement": "The slab's 3 methods with dispersion span 0.11 eV, or 12% of r²SCAN+rVV10's value.", "zero_point_term_to_add_eV": {"r²SCAN+rVV10": 0.09}}, {"quantity": "adsorption energy", "definition": "The energy of the path's start less that of the reactants apart. It's negative where the gas binds, before it reacts. Only places near the reacting sites were searched.", "eV": {"r²SCAN+rVV10": -0.51, "HSE06-D3(BJ)": -0.65, "rev-vdW-DF2": -0.55, "RPBE": 0.31, "ωB97M-V on a cluster": -0.62}, "agreement": "The slab's 3 methods with dispersion agree on the sign, and span 0.14 eV, or 27% of r²SCAN+rVV10's value. RPBE, without dispersion, has the opposite sign to r²SCAN+rVV10."}, {"quantity": "reaction energy", "definition": "The energy of the products apart less that of the reactants apart. It's negative where the step releases energy. The surface after was relaxed from this path's end, and may not be in its lowest form.", "eV": {"r²SCAN+rVV10": -0.01, "HSE06-D3(BJ)": -0.17, "rev-vdW-DF2": -0.06, "RPBE": -0.17, "ωB97M-V on a cluster": 0.04}, "agreement": "The slab's 3 methods with dispersion agree on the sign, and span 0.16 eV."}, {"quantity": "reaction energy before anything leaves", "definition": "The energy of the path's end less that of the reactants apart.", "eV": {"r²SCAN+rVV10": -0.28, "HSE06-D3(BJ)": -0.54, "rev-vdW-DF2": -0.35, "RPBE": 0.52, "ωB97M-V on a cluster": -0.33}, "agreement": "The slab's 3 methods with dispersion agree on the sign, and span 0.26 eV, or 93% of r²SCAN+rVV10's value. RPBE, without dispersion, has the opposite sign to r²SCAN+rVV10."}, {"quantity": "desorption energy of what leaves", "definition": "The energy of the products apart less that of the path's end. It includes the surface's relaxation afterwards, and no barrier to it was searched for.", "eV": {"r²SCAN+rVV10": 0.28, "HSE06-D3(BJ)": 0.36, "rev-vdW-DF2": 0.29, "RPBE": -0.68, "ωB97M-V on a cluster": 0.37}, "agreement": "The slab's 3 methods with dispersion agree on the sign, and span 0.08 eV, or 29% of r²SCAN+rVV10's value. RPBE, without dispersion, has the opposite sign to r²SCAN+rVV10."}], "rate_constants": {"about": "log₁₀ of rates in s⁻¹ over one saddle at one site, by harmonic transition-state theory. Each takes its method's energies, and r²SCAN+rVV10's quantum vibrations of the atoms that the zero-point terms cover, with those under 50 cm⁻¹ raised to that. The spread is that of the methods with dispersion. It isn't the whole error, since tunnelling, other paths, anharmonic motion and the other atoms' entropy are left out. None is given where a barrier is too low for the theory, or from a molecule that the method binds by under 3kT. They haven't been checked against measurements, and aren't rates of growth or etching.", "tables": [{"of": "From the path's start over saddle 2. The molecule can desorb instead, so this doesn't rank gases by how readily they react.", "rates": [{"celsius": 100, "log10_per_second": {"r²SCAN+rVV10": -1.4, "HSE06-D3(BJ)": 0.1, "rev-vdW-DF2": -0.6, "RPBE": null, "ωB97M-V on a cluster": -2.9}, "spread_in_decades": 3.0}, {"celsius": 200, "log10_per_second": {"r²SCAN+rVV10": 1.5, "HSE06-D3(BJ)": 2.7, "rev-vdW-DF2": 2.1, "RPBE": null, "ωB97M-V on a cluster": 0.3}, "spread_in_decades": 2.4}, {"celsius": 300, "log10_per_second": {"r²SCAN+rVV10": 3.3, "HSE06-D3(BJ)": 4.3, "rev-vdW-DF2": 3.9, "RPBE": null, "ωB97M-V on a cluster": 2.3}, "spread_in_decades": 2.0}, {"celsius": 400, "log10_per_second": {"r²SCAN+rVV10": 4.6, "HSE06-D3(BJ)": 5.5, "rev-vdW-DF2": 5.1, "RPBE": null, "ωB97M-V on a cluster": 3.8}, "spread_in_decades": 1.7}]}, {"of": "Backwards from the path's end over saddle 2. The molecule can desorb instead, so this doesn't rank gases by how readily they react.", "rates": [{"celsius": 100, "log10_per_second": {"r²SCAN+rVV10": 2.5, "HSE06-D3(BJ)": 2.6, "rev-vdW-DF2": 3.1, "RPBE": null, "ωB97M-V on a cluster": 1.9}, "spread_in_decades": 1.2}, {"celsius": 200, "log10_per_second": {"r²SCAN+rVV10": 4.5, "HSE06-D3(BJ)": 4.6, "rev-vdW-DF2": 4.9, "RPBE": null, "ωB97M-V on a cluster": 4.0}, "spread_in_decades": 0.9}, {"celsius": 300, "log10_per_second": {"r²SCAN+rVV10": 5.8, "HSE06-D3(BJ)": 5.9, "rev-vdW-DF2": 6.1, "RPBE": null, "ωB97M-V on a cluster": 5.4}, "spread_in_decades": 0.7}, {"celsius": 400, "log10_per_second": {"r²SCAN+rVV10": 6.7, "HSE06-D3(BJ)": 6.7, "rev-vdW-DF2": 7.0, "RPBE": null, "ωB97M-V on a cluster": 6.3}, "spread_in_decades": 0.7}]}]}, "notes": ["Where two minima follow each other on the path, the saddle between them wasn't located. They can differ in conformation or in bonding.", "A separate search over sites and conformers found no product of this equation alone that lies more than 0.05 eV below this path's.", "HSE06-D3(BJ)'s exact exchange is on VASP's coarser grid (PRECFOCK = Fast). "], "states": {"about": "All of these are r²SCAN+rVV10's, unless a key names another method. An atom's number is its place in the cell, and a bonded neighbour is any atom within about 1.3 times the sum of the covalent radii, which at a saddle can be a mere contact. Energies count from the surface before the step, with any arriving gas far away. An imaginary wavenumber is from DFT's curvature along a direction that the optimiser's model gave, so its size is roughly a lower limit. Stiff vibrations are the harmonic ones above 1300 cm⁻¹, of the atoms around the reacting bonds alone. A slab's gap and edges are those of the whole thin slab at its k-points, surface states and underside included, so they aren't the material's own. Those points omit Γ, so they can overstate even the slab's gap, and serve only to compare states. Where a molecule has no bound empty level, its LUMO is a state of its box. The dipole is the whole cell's, and is positive where its positive end is on top. Bader's charges are left out where their basins were doubtful, and on a slab with covalent bonds between like atoms, where their signs can mislead. Hirshfeld's are on another scale, and are usually several times smaller. ", "in_order": [{"state": "the surface before the step", "is": "a minimum", "lengths_Å": {"Si55–H79": 1.49}, "stiff_vibrations_per_cm": [2152, 2159], "bonded_neighbours_Å": {"Si55": "H79 1.49, Si47 2.35, Si42 2.36, Si54 2.41", "H79": "Si55 1.49"}, "hirshfeld_charges_e": {"Si55": 0.07, "H79": -0.07}, "gap_eV": {"r²SCAN+rVV10": 1.69, "HSE06-D3(BJ)": 2.12}, "band_edges_from_the_vacuum_eV": {"r²SCAN+rVV10": {"highest_filled": -5.26, "lowest_empty": -3.56}, "HSE06-D3(BJ)": {"highest_filled": -5.5, "lowest_empty": -3.38}}, "dipole_e_Å": 0.04}, {"state": "the arriving gas", "is": "a molecule of SiC₈H₂₁N", "lengths_Å": {"Si81–N89": 1.72}, "stiff_vibrations_per_cm": [1362, 1401, 2146, 2207, 2223, 2964, 3007], "bonded_neighbours_Å": {"Si81": "H84 1.48, H83 1.48, H82 1.49, N89 1.72", "N89": "C90 1.47, C87 1.48, Si81 1.72"}, "hirshfeld_charges_e": {"Si81": 0.33, "N89": -0.18}, "homo_lumo_gap_eV": {"r²SCAN+rVV10": 5.02, "HSE06-D3(BJ)": 5.41}}, {"state": "the path's start", "is": "a minimum", "energy_eV": -0.51, "lengths_Å": {"H79–N89": 2.65, "Si81–Si55": 4.0, "Si55–H79": 1.49, "Si81–N89": 1.72}, "bonded_neighbours_Å": {"Si55": "H79 1.49, Si47 2.35, Si42 2.35, Si54 2.40", "H79": "Si55 1.49", "Si81": "H84 1.49, H83 1.49, H82 1.49, N89 1.72", "N89": "C87 1.47, C90 1.47, Si81 1.72"}, "hirshfeld_charges_e": {"Si55": 0.07, "H79": -0.06, "Si81": 0.31, "N89": -0.17}, "gap_eV": {"r²SCAN+rVV10": 1.69, "HSE06-D3(BJ)": 2.12}, "dipole_e_Å": 0.23}, {"state": "saddle 1", "is": "a saddle", "energy_eV": 0.33, "lengths_Å": {"H79–N89": 1.24, "Si81–Si55": 3.52, "Si55–H79": 1.95, "Si81–N89": 1.82}, "angles_deg": {"Si55–H79–N89": 170, "Si81–N89–H79": 91, "H79–Si55–Si81": 35, "N89–Si81–Si55": 64}, "imaginary_wavenumber_per_cm": 754, "bonded_neighbours_Å": {"Si55": "Si47 2.37, Si42 2.38, Si54 2.41", "H79": "N89 1.24", "Si81": "H84 1.47, H83 1.47, H82 1.48, N89 1.82", "N89": "H79 1.24, C87 1.51, C90 1.51, Si81 1.82"}, "hirshfeld_charges_e": {"Si55": -0.06, "H79": 0.02, "Si81": 0.34, "N89": -0.08}, "gap_eV": {"r²SCAN+rVV10": 1.58, "HSE06-D3(BJ)": 2.01}, "dipole_e_Å": 1.02}, {"state": "intermediate 1", "is": "a minimum", "energy_eV": 0.32, "lengths_Å": {"H79–N89": 1.12, "Si81–Si55": 3.5, "Si55–H79": 2.16, "Si81–N89": 1.85}}, {"state": "intermediate 2", "is": "a minimum", "energy_eV": 0.31, "lengths_Å": {"H79–N89": 1.11, "Si81–Si55": 3.51, "Si55–H79": 2.18, "Si81–N89": 1.85}}, {"state": "saddle 2", "is": "a saddle", "energy_eV": 0.41, "lengths_Å": {"H79–N89": 1.04, "Si81–Si55": 2.9, "Si55–H79": 2.4, "Si81–N89": 1.91}, "angles_deg": {"Si55–H79–N89": 133, "Si81–N89–H79": 96, "H79–Si55–Si81": 50, "N89–Si81–Si55": 81}, "bonded_neighbours_Å": {"Si55": "Si47 2.36, Si42 2.37, Si54 2.42, Si81 2.90", "H79": "N89 1.04", "Si81": "H84 1.48, H83 1.48, H82 1.50, N89 1.91, Si55 2.90", "N89": "H79 1.04, C90 1.52, C87 1.52, Si81 1.91"}, "hirshfeld_charges_e": {"Si55": -0.08, "H79": 0.08, "Si81": 0.28, "N89": -0.06}, "gap_eV": {"r²SCAN+rVV10": 1.56, "HSE06-D3(BJ)": 1.98}, "dipole_e_Å": 1.14}, {"state": "the path's end", "is": "a minimum", "energy_eV": -0.28, "lengths_Å": {"H79–N89": 1.02, "Si81–Si55": 2.33, "Si55–H79": 3.11, "Si81–N89": 2.84}, "bonded_neighbours_Å": {"Si55": "Si81 2.33, Si47 2.36, Si42 2.36, Si54 2.41", "H79": "N89 1.02", "Si81": "H84 1.48, H82 1.48, H83 1.50, Si55 2.33", "N89": "H79 1.02, C87 1.48, C90 1.48"}, "hirshfeld_charges_e": {"Si55": 0.01, "H79": 0.07, "Si81": 0.19, "N89": -0.13}, "gap_eV": {"r²SCAN+rVV10": 1.69, "HSE06-D3(BJ)": 2.12}, "dipole_e_Å": 0.29}, {"state": "the surface after the step", "is": "a minimum", "lengths_Å": {"Si81–Si55": 2.33}, "stiff_vibrations_per_cm": [2150, 2197, 2211, 2212], "bonded_neighbours_Å": {"Si55": "Si81 2.33, Si47 2.36, Si42 2.36, Si54 2.41", "Si81": "H84 1.48, H82 1.48, H83 1.49, Si55 2.33"}, "hirshfeld_charges_e": {"Si55": 0.01, "Si81": 0.2}, "gap_eV": {"r²SCAN+rVV10": 1.7, "HSE06-D3(BJ)": 2.13}, "band_edges_from_the_vacuum_eV": {"r²SCAN+rVV10": {"highest_filled": -5.27, "lowest_empty": -3.56}, "HSE06-D3(BJ)": {"highest_filled": -5.52, "lowest_empty": -3.4}}, "dipole_e_Å": 0.03}, {"state": "the leaving gas", "is": "a molecule of C₈H₁₉N", "lengths_Å": {"H79–N89": 1.02}, "stiff_vibrations_per_cm": [1329, 1338, 1487, 2882, 3007, 3457], "bonded_neighbours_Å": {"H79": "N89 1.02", "N89": "H79 1.02, C90 1.46, C87 1.46"}, "hirshfeld_charges_e": {"H79": 0.09, "N89": -0.15}, "homo_lumo_gap_eV": {"r²SCAN+rVV10": 5.0, "HSE06-D3(BJ)": 5.44}}]}, "structures": {"about": "Positions in Å of the reacting groups and the atoms that hold them, with the vacuum along +z. The slab is periodic in its plane, so two bonded atoms may be printed a cell apart. The minima and saddles are r²SCAN+rVV10's.", "the path's start": "Si42 6.87 9.44 13.73; Si47 9.59 12.15 13.71; Si54 10.37 8.66 14.92; Si55 8.68 10.36 14.92; H79 8.37 10.73 16.32; Si81 6.98 12.35 17.94; H82 6.14 13.30 18.73; H83 7.68 13.16 16.91; H84 6.06 11.39 17.29; C85 11.97 12.15 19.09; C86 10.66 11.42 18.82; C87 9.41 12.23 19.19; C88 9.41 12.71 20.64; N89 8.18 11.51 18.84; C90 7.90 10.26 19.57; C91 6.59 10.33 20.35; C92 7.95 9.05 18.62; C93 7.80 7.71 19.32; H94 12.14 12.30 20.16; H95 11.98 13.14 18.62; H96 12.82 11.59 18.70; H97 10.58 11.17 17.76; H98 10.65 10.47 19.37; H99 9.43 13.13 18.55; H100 10.26 13.37 20.84; H101 9.48 11.87 21.34; H102 8.49 13.26 20.86; H103 8.71 10.13 20.30; H104 5.74 10.40 19.67; H105 6.58 11.21 21.00; H106 6.45 9.44 20.97; H107 8.91 9.09 18.09; H108 7.17 9.17 17.86; H109 6.80 7.56 19.72; H110 8.51 7.61 20.14; H111 7.99 6.89 18.62", "saddle 1": "Si42 6.93 9.47 13.76; Si47 9.56 12.10 13.74; Si54 10.34 8.69 14.92; Si55 8.66 10.40 15.11; H79 8.38 10.75 17.00; Si81 6.81 12.25 17.46; H82 6.15 12.98 18.57; H83 7.59 13.16 16.61; H84 5.87 11.38 16.73; C85 11.82 11.72 19.00; C86 10.54 10.98 18.63; C87 9.31 11.89 18.61; C88 9.06 12.61 19.92; N89 8.09 11.15 18.14; C90 7.70 9.98 19.01; C91 6.26 10.05 19.49; C92 8.01 8.66 18.29; C93 7.81 7.44 19.17; H94 11.82 12.05 20.04; H95 11.97 12.59 18.36; H96 12.68 11.06 18.87; H97 10.65 10.53 17.64; H98 10.38 10.15 19.34; H99 9.49 12.64 17.82; H100 9.91 13.26 20.16; H101 8.95 11.91 20.75; H102 8.17 13.24 19.88; H103 8.34 10.03 19.90; H104 5.55 9.93 18.66; H105 6.05 11.00 20.00; H106 6.07 9.25 20.20; H107 9.05 8.69 17.94; H108 7.39 8.59 17.40; H109 6.75 7.25 19.38; H110 8.33 7.54 20.13; H111 8.21 6.55 18.68", "saddle 2": "Si42 6.92 9.46 13.74; Si47 9.56 12.11 13.72; Si54 10.31 8.71 14.92; Si55 8.61 10.43 15.08; H79 9.04 10.41 17.44; Si81 7.34 11.90 17.23; H82 6.84 12.68 18.41; H83 7.90 12.98 16.38; H84 6.16 11.12 16.80; C85 12.26 11.90 19.09; C86 11.05 11.04 18.73; C87 9.74 11.82 18.76; C88 9.41 12.45 20.10; N89 8.62 10.92 18.24; C90 8.12 9.86 19.21; C91 6.86 10.29 19.95; C92 7.92 8.57 18.41; C93 7.45 7.40 19.26; H94 12.24 12.22 20.13; H95 12.30 12.79 18.45; H96 13.18 11.34 18.93; H97 11.19 10.64 17.72; H98 10.99 10.18 19.41; H99 9.81 12.62 18.00; H100 10.18 13.18 20.34; H101 9.39 11.70 20.90; H102 8.45 12.97 20.07; H103 8.93 9.71 19.93; H104 6.01 10.35 19.27; H105 6.98 11.25 20.44; H106 6.63 9.54 20.71; H107 8.87 8.32 17.92; H108 7.20 8.76 17.61; H109 6.44 7.54 19.64; H110 8.12 7.23 20.11; H111 7.45 6.49 18.65", "the path's end": "Si42 6.89 9.43 13.71; Si47 9.59 12.14 13.72; Si54 10.37 8.65 14.91; Si55 8.67 10.36 14.97; H79 9.80 9.33 17.67; Si81 7.60 11.28 16.82; H82 8.34 12.27 17.64; H83 6.66 12.11 15.99; H84 6.72 10.37 17.59; C85 13.04 11.06 19.28; C86 11.88 10.10 19.01; C87 10.53 10.80 18.84; C88 10.15 11.65 20.04; N89 9.45 9.86 18.46; C90 9.00 8.89 19.48; C91 7.77 9.38 20.23; C92 8.71 7.57 18.75; C93 8.20 6.45 19.64; H94 12.99 11.49 20.28; H95 13.04 11.88 18.56; H96 14.00 10.54 19.19; H97 12.08 9.53 18.09; H98 11.82 9.36 19.82; H99 10.63 11.48 17.98; H100 10.89 12.43 20.20; H101 10.11 11.05 20.96; H102 9.18 12.13 19.89; H103 9.80 8.70 20.21; H104 6.89 9.37 19.58; H105 7.90 10.40 20.60; H106 7.57 8.74 21.10; H107 9.63 7.24 18.25; H108 7.98 7.78 17.95; H109 7.21 6.68 20.05; H110 8.87 6.28 20.49; H111 8.12 5.52 19.09"}, "run_times": ["search for the step's paths with the learned potential PET-MAD and D3(BJ) (111 atoms): 7,457 s on 16 vCPUs (AMD EPYC).", "first guesses at the step's saddles with the learned potential PET-MAD and D3(BJ) (111 atoms): 464 s on 16 vCPUs (AMD EPYC).", "searches for saddles and their ends with a learned potential, and not DFT, 3 runs (111 atoms): 23 to 126 s each on one shared H100.", "relaxations with a learned potential, and not DFT, 2 runs (83 to 111 atoms): 19 to 25 s each on one shared H100.", "checks of the proposed structures with the learned potential PET-MAD and D3(BJ), 2 runs (111 atoms): 88 to 371 s each on 8 vCPUs (AMD EPYC, Intel Xeon).", "search for the lowest product with the learned potential PET-MAD and D3(BJ) (111 atoms): 335 s on 16 vCPUs (AMD EPYC).", "single points of a molecule or a capped cluster in HSE06-D3(BJ), ωB97M-V, r²SCAN+rVV10, in a triple-zeta basis, in PySCF, 4 runs (14 to 31 atoms): 55 to 279 s each on 8 vCPUs (AMD EPYC).", "single points of a molecule or a capped cluster in HSE06-D3(BJ), ωB97M-V, r²SCAN+rVV10, in a triple-zeta basis, in PySCF, 4 runs (45 atoms): 447 to 477 s each on 16 vCPUs (AMD EPYC)."]}